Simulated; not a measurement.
{"formula": "Cd4ZnTe5", "space_group": "R3m", "property": "band gap", "method": {"name": "HSE06, without phonons or spin–orbit coupling, but for the values that name the coupling", "program": "dft", "known_error": "In our tests on 150 semiconductors to which it gave 1 to 4 eV, HSE06 missed the measured gap by 0.3 eV on average, and was up to about 1 eV too narrow in ionic ones."}, "notes": ["The change that spin–orbit coupling makes to the gap is from HSE06 made self-consistent with it.", "In our tests on 16 gaps under 4 eV, HSE06 with the coupling was 0.2 eV narrower than measured on average, and it can be 1 eV narrower in an ionic crystal."], "values": {"band_gap_eV": 1.57, "gap_type": "direct", "valence_top_at": "Γ", "conduction_bottom_at": "Γ", "least_direct_gap_eV": 1.57, "band_gap_with_spin_orbit_eV": 1.27, "least_direct_gap_with_spin_orbit_eV": 1.27}, "measured": ["Measured on ZnCd4Te5 (alloy, F-43m): band gap 1.57 eV (300 K, optical transmission cut-on).", "Measured on Cd0.8Zn0.2Te (alloy, F-43m): optical gap 1.57 eV (300 K, transmission cut-on energy, optical transmission)."], "structure": {"cell": {"a": 4.543, "c": 55.94}, "sites": [["Cd", "3a", 0, 0, 0], ["Cd", "3a", 0, 0, 0.1969], ["Cd", "3a", 0, 0, 0.4015], ["Cd", "3a", 0, 0, 0.5985], ["Zn", "3a", 0, 0, 0.7997], ["Te", "3a", 0, 0, 0.1465], ["Te", "3a", 0, 0, 0.3512], ["Te", "3a", 0, 0, 0.5482], ["Te", "3a", 0, 0, 0.7526], ["Te", "3a", 0, 0, 0.9497]], "relaxed_in": "r²SCAN+rVV10", "starting_structure": "a calculated one from the Alexandria database"}, "ground_state": {"method": "r²SCAN+rVV10", "program": "dft", "energy_above_hull_meV_per_atom": 14, "band_gap_eV": 1.15, "band_gap_with_spin_orbit_eV": 0.89, "magnetic_order": "none"}, "run_times": {"this_property": ["HSE06 single point, 2 runs (10 atoms): 13 s (49 k-points) and 32 s (16 k-points) on 16 vCPUs.", "HSE06+SOC single point (10 atoms, 16 k-points): 69 s on 16 vCPUs (AMD EPYC).", "Together these used 30 vCPU-minutes."]}}